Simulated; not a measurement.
{"property": "core-level binding energies and their shifts (XPS)", "surface": "bare Co(0001)", "species": "H2O2 (hydrogen peroxide), adsorbed whole. 1 of its O is bonded to 1 Co of the surface.", "structure_from": "r²SCAN+rVV10 in our DFT code relaxed it, after a search with a learned potential. It's the lowest structure found in which the adsorbate stays whole, but the search also met a lower product of a reaction. In that functional it lies at -0.67 eV from the clean slab and the free adsorbate.", "series": ["Core levels after adsorption of oxidants on bare Co(0001), changing the oxidant", "Core levels after adsorption of H2O2 on the close-packed faces of bare metals, changing the metal", "Core levels after adsorption of H2O2 on the metals, nitrides and oxides that meet in selective deposition, changing the surface"], "slab": "The slab was cut from the bulk crystal, with 4 atomic layers. The lowest 2 are held at the bulk's places. Here its cell has 64 Co, 2 O and 2 H in all, on 0.84 nm², which makes 1.19 of the added species per nm².", "definition": "A binding energy is the energy that takes one electron out of that atom's core shell, with the other electrons relaxed and the nuclei held, as in the main line of an X-ray photoelectron spectrum (XPS). It counts from the Fermi level. For a shift from a gas, the clean face's work function is added. A shift is this line less the other, so that a positive one is a higher binding energy. Its initial-state part is the change in the depth of the shell's Kohn–Sham level without a hole, and its final-state part is the rest, which is negative where the hole is better screened. Satellites, multiplets and vibrations are left out.", "method": "Plane-wave PAW DFT in VASP 6.6.1, in r²SCAN, RPBE and PBEsol, all on that one structure, with a cutoff of 450 eV, real-space projectors, Gaussian smearing of 0.15 eV, a shifted 3×3 mesh, and the Coulomb kernel cut off across the vacuum. The PAW files are Co, O and H. Each energy is the difference of two self-consistent total energies, with and without the hole (ΔSCF). The hole is spherical and has no spin, and the rest of the core is frozen. The runs are spin-polarised, with a free moment. The electron goes to the Fermi level. Our own classical correction, for a charge and its mirror image with the calculated dipole, takes out the repulsion of the hole's periodic images. Charges are Bader's, from critic2, and count the hole's own. They're only a rough guide to a shift, since a hole makes its atom's basin swell, and the border between two atoms of one element moves easily. So a species' gain of Bader electrons overstates what the hole draws from the slab, most of all where its atom is bonded to the surface. A bond here is a distance within about 0.4 Å of the sum of two covalent radii.", "scale": "The calculation gives only differences, so each functional is made to match one measured line of each element, which no shift depends on: O 1s at 539.9 eV in H2O gas (as given by Ozaki et al., 2016); Co 2p3/2 at 778.06 eV from the Fermi level in CoTe₂ (as given by Shelke et al., 2025).", "known_errors": "Our lab check was on faces of metals, clean and with atoms or small molecules. r²SCAN missed 19 measured shifts of the substrate's own top atoms by 0.07 eV on average, or 20% of their mean size (RPBE by 0.06 eV and PBEsol by 0.06 eV), and by 0.1 at most, and had the right sign in 15 of the 15 of 0.2 eV or more. It missed 34 binding energies by 0.20 eV on average, or 0.05% (RPBE by 0.26 eV and PBEsol by 0.27 eV), and by 0.7 at most. In a change of those from one species or surface to another it missed by 0.29 eV, or 23% of the changes' mean size. That met our own marks. The scale of Co is set in a metallic crystal, and carries over to other materials less well. On such scales r²SCAN's binding energies of gases were off from measurements by -0.1 to +0.1 eV for Sn, -1.2 to -0.3 eV for Ti, -1.1 to -0.3 eV for Cr, +0.3 to +0.4 eV for Fe and +0.2 to +0.9 eV for Co (at most 0.3%), and no other element was tested. A distance between such a line and another element's has that error too, and shifts between like compounds should be surer. On the molecules by which we chose the PAW files, r²SCAN's shifts differed on average from those of all-electron PySCF, whose whole core relaxes, by 0.03 eV for O (2%; 8 molecules; 0.05 eV in the final-state part alone) and 0.04 eV for Co (5%; 2 molecules; 0.17 eV in the final-state part alone). In tests on Al, Cu or Ru, a line moved by 0.02 eV on average and 0.07 at most with the holes twice as far apart, at the same coverage (6 holes, in PBEsol); by 0.01 eV on average and 0.02 at most with a finer k-mesh (6 holes, in PBEsol); by 0.04 eV on average and 0.14 at most with a cutoff of 600 eV and exact projectors (6 holes, in r²SCAN). At the top of a tall species the holes' distance moved one by 0.11 eV. No thicker slab of a metal was tested. No shift of a surface species from a free molecule was checked against measurements, and such a one also has the error of the face's vacuum level. The lines are for this coverage, and include the field of the species in the other cells. In three PBEsol tests outside metals, a quarter of the coverage moved a line by 0.14 to 0.37 eV, or 14 to 27% of the species' change to the vacuum level. A line also depends on its structure: bonds 0.02 Å shorter moved one molecule's Hf 4f by 0.22 eV.", "substrate": {"about": "Its own lines are of a hole in a supercell of 36 atoms of the bulk crystal, at the slab's calculated lattice. The scales' crystals have lattices of their own, so even a pure metal's line can differ a little from the one that sets its scale.", "binding_energy_eV": {"Co 2p3/2": {"r²SCAN": 778.42, "RPBE": 778.29, "PBEsol": 778.35}}, "clean_face's_work_function_eV": {"r²SCAN": 5.01, "RPBE": 4.78, "PBEsol": 5.1}, "work_function_with_the_species_in_r²SCAN_eV": 4.97}, "lines": [{"line": "O 1s", "atom": "O1", "which_is": "O in H2O2, bonded to H and O, and to Co of the surface", "atoms_like_it_with_itself": 1, "bond_lengths_ang": {"H": [0.97], "O": [1.47], "surface Co": [2.11]}, "height_over_the_clean_face's_outermost_heavy_atom_ang": 2.2, "binding_energy_eV": {"r²SCAN": 532.7, "RPBE": 532.79, "PBEsol": 532.9}, "shifts": [{"from": "free H2O2's O bonded to H and O", "eV": {"r²SCAN": -3.16, "RPBE": -3.28, "PBEsol": -2.97}, "initial-state_part_in_r²SCAN_eV": 1.63, "final-state_part_in_r²SCAN_eV": -4.79}], "in_r²SCAN": {"bader_charge_without_and_with_the_hole_e": [-0.69, null], "species'_gain_of_bader_electrons_with_the_hole": 0.87, "moment_without_and_with_the_hole_muB": [0.02, -0.14], "correction_for_the_hole's_images_already_included_eV": 0.0}}, {"line": "O 1s", "atom": "O2", "which_is": "O in H2O2, bonded to H and O", "atoms_like_it_with_itself": 1, "bond_lengths_ang": {"H": [0.98], "O": [1.47]}, "height_over_the_clean_face's_outermost_heavy_atom_ang": 3.0, "binding_energy_eV": {"r²SCAN": 531.58, "RPBE": 531.61, "PBEsol": 531.64}, "shifts": [{"from": "free H2O2's O bonded to H and O", "eV": {"r²SCAN": -4.28, "RPBE": -4.46, "PBEsol": -4.23}, "initial-state_part_in_r²SCAN_eV": 0.76, "final-state_part_in_r²SCAN_eV": -5.04}], "in_r²SCAN": {"bader_charge_without_and_with_the_hole_e": [-0.58, -0.56], "species'_gain_of_bader_electrons_with_the_hole": 0.88, "moment_without_and_with_the_hole_muB": [-0.02, -0.23], "correction_for_the_hole's_images_already_included_eV": -0.01}}, {"line": "Co 2p3/2", "atom": "Co3", "which_is": "surface Co bonded to 9 Co, and to O of the species", "atoms_like_it_with_itself": 1, "bond_lengths_ang": {"Co": "2.47 to 2.49", "species O": [2.11]}, "height_over_the_clean_face's_outermost_heavy_atom_ang": 0.1, "doubt": "The atom has a moment, so its measured line is split by the hole's spin, and this is only about the mean of those parts.", "binding_energy_eV": {"r²SCAN": 778.33, "RPBE": 778.18, "PBEsol": 778.24}, "shifts": [{"from": "the substrate's own line", "eV": {"r²SCAN": -0.08, "RPBE": -0.11, "PBEsol": -0.11}, "initial-state_part_in_r²SCAN_eV": -0.17, "final-state_part_in_r²SCAN_eV": 0.09}], "in_r²SCAN": {"bader_charge_without_and_with_the_hole_e": [0.15, 0.03], "moment_without_and_with_the_hole_muB": [1.85, 0.56], "correction_for_the_hole's_images_already_included_eV": 0.0}}], "agreement_of_the_functionals": {"shifts_whose_sign_they_agree_on": 2, "shifts_whose_sign_they_disagree_on": 0, "other_shifts_within_0.1_eV_of_zero_in_one_or_more": 1, "their_mean_span": "0.19 eV, or 8% of the shifts' mean size"}, "clean_face's_top_atoms'_binding_energies_in_r²SCAN_eV": ["Co bonded to 9 Co, 0.0 Å deep: 778.28", "Co bonded to 12 Co, 1.9 Å deep: 778.47"], "structure": {"about": "In Å, with z along the outward normal. The atoms with lines are numbered, and the rest of the species and the slab's nearest atoms follow.", "cell_ang": [[9.853, 0.0, 0.0], [-4.927, 8.533, 0.0], [0.0, 0.0, 19.0]], "atoms": ["O1 0.00 0.00 0.00", "O2 1.03 -0.74 0.74", "Co3 0.11 -0.01 -2.11", "H 1.68 -0.91 0.01", "H 0.17 0.91 0.30", "Co 0.10 -1.41 -4.14", "Co -1.11 0.70 -4.15", "Co 1.32 0.70 -4.15", "Co -2.36 -0.01 -2.25", "Co 2.59 -0.01 -2.27", "Co 1.35 2.14 -2.26", "Co -1.13 -2.16 -2.26", "Co -1.13 2.14 -2.26", "Co 1.35 -2.16 -2.26", "Co 3.80 -2.14 -2.24", "Co 2.57 -1.43 -4.18", "Co -2.36 -1.43 -4.18", "Co 0.10 2.85 -4.18"]}, "run_times": ["the ground state of a slab in VASP, in PBEsol and then RPBE and then r²SCAN (68 atoms): 4,567 s on 16 vCPUs (AMD EPYC).", "a core hole of a slab in VASP, in PBEsol and then RPBE and then r²SCAN, 3 runs (68 atoms): 4,698 to 7,052 s each on 16 vCPUs (AMD EPYC, Intel Xeon)."]}